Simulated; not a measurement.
{"formula": "WMo3B4", "space_group": "Imm2", "property": "plasma frequency and Fermi velocity", "method": {"name": "r²SCAN", "program": "The DFT code and BoltzTraP2 26.3.1", "known_error": "In our tests on 28 metals, its plasma frequencies missed the measured ones by 13% in the median and were mostly too high, most of all in the magnets Fe and FeSn, at 1.7 and 2.6 times the measured."}, "notes": ["BoltzTraP2 interpolated the bands from 433 irreducible k-points. The sums over the Fermi surface are at 300 K, without spin–orbit coupling. The plasma frequency is Drude's, unscreened. All electrons are taken to have one mean free path λ, which isn't calculated. Correlations that make electrons heavier are left out."], "values": {"plasma_frequency_eV": 5.56, "rms_fermi_velocity_1e5_m_per_s": 6.27, "resistivity_times_mean_free_path_1e-16_ohm_m2": 10.6, "lowest_plasma_frequency_eV": 4.74, "highest_plasma_frequency_eV": 5.96, "resistivity_times_mean_free_path_along_best_axis_1e-16_ohm_m2": 9.16, "resistivity_times_mean_free_path_along_worst_axis_1e-16_ohm_m2": 14.6}, "structure": {"cell": {"a": 3.117, "b": 3.121, "c": 16.946}, "sites": [["W", "2a", 0, 0, 0], ["Mo", "2a", 0, 0, 0.3946], ["Mo", "2b", 0, 0.5, 0.2507], ["Mo", "2b", 0, 0.5, 0.6437], ["B", "2a", 0, 0, 0.5414], ["B", "2a", 0, 0, 0.8525], ["B", "2b", 0, 0.5, 0.1026], ["B", "2b", 0, 0.5, 0.7917]], "relaxed_in": "r²SCAN", "starting_structure": "a calculated one from the Open Quantum Materials Database"}, "ground_state": {"method": "r²SCAN", "program": "dft", "energy_above_hull_meV_per_atom": 0, "magnetic_order": "none"}, "notes_on_the_results": {"notes": ["The plasma frequency is 5.96 eV along b, 5.90 along a and 4.74 along c, with a root mean square of 5.56. On their own k-mesh, these sums have 0.31 states per eV and atom at the Fermi level.", "The resistivity times λ is 9.16 × 10⁻¹⁶ Ω m² along b, 9.36 along a and 14.6 along c, with a harmonic mean of 10.6."]}, "run_times": {"this_property": ["r²SCAN single point with band energies (8 atoms, 560 k-points, bands at 157 k-points): 22 s on 4 vCPUs (AMD EPYC).", "r²SCAN single point with band energies, 2 runs (8 atoms, 560 k-points): 10 s (bands at 320 k-points) and 14 s (bands at 433 k-points) on 16 vCPUs (AMD EPYC).", "BoltzTraP2, band interpolation and Boltzmann transport, 2 runs (8 atoms, 5 bands): 7 s (157 irreducible k-points) and 9 s (433 irreducible k-points) on 4 vCPUs (AMD EPYC).", "Together these used 8.9 vCPU-minutes."]}}